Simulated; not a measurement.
{"formula": "Y8PTe4S3", "space_group": "R-3m", "property": "optical response and colour of a metal", "method": {"name": "r²SCAN+rVV10", "program": "dft", "known_error": "In our tests on 21 metals, its reflectance near 633 nm missed the measured one by 4 percentage points in the median, but by 19 to 28 in copper, TiN and AuAl₂, and in an earlier test by 38 in VN."}, "notes": ["The spectrum is that of independent particles, without local fields or spin–orbit coupling. The free electrons' damping isn't calculated, but taken as 0.1 eV. The transitions between bands are smeared by 0.1 eV, and their lifetimes, which would smooth peaks and dips, are left out.", "A reflectance is a flat surface's at normal incidence, and the colour is that of its mirror reflection in daylight. They and ε are means over polarisations. The film is free-standing and has that mean ε, and the sunlight is AM1.5G. The sphere is far smaller than the wavelength, and a value for a range is a mean over photon energy.", "The lowest plasmon is taken as the first energy at which ε₁ rises through zero with an ε₂ under 2, or under 5 if that zero is sharp. The strongest peak of energy loss can lie far higher. Over 8 eV ε₁ often grazes zero, so the plasmon can be many eV wide, and another zero could have counted. Its energy hasn't been tested against measurement."], "values": {"unscreened_plasma_energy_of_free_electrons_eV": 2.84, "least_unscreened_plasma_energy_over_polarisations_eV": 1.67, "polarisation_of_plasmon_and_onset": "across c", "lowest_plasmon_eV": 16.64, "interband_onset_eV": null, "reflectance_percent": {"450 nm": 24, "550 nm": 37, "633 nm": 42, "650 nm": 41}, "permittivity_at_633_nm": {"ε1": 3.7, "ε2": 14}, "interband_ε2": {"0.5 eV": 57, "0.75 eV": 50, "1 eV": 14, "1.25 eV": 6.8, "1.5 eV": 6.2, "2 eV": 13, "3 eV": 4.6, "5 eV": 8.1}, "colour_CIELAB": {"L*": 68, "a*": 0, "b*": 17, "C*": 17}, "sunlight_absorbed_by_an_opaque_piece_percent": 51, "daylight_through_a_10_nm_film_percent": 42, "width_of_hyperbolic_range_eV": 0.77, "absorption_of_a_small_sphere_in_water_um2_per_um3": {"400 to 700 nm": 24, "700 to 1350 nm": 10}, "mean_interband_ε2_from_800_to_2500_nm": 25}, "structure": {"cell": {"a": 8.146, "c": 20.88}, "sites": [["Y", "6c", 0, 0, 0.2652], ["Y", "18h", 0.1654, 0.8346, 0.0684], ["P", "3a", 0, 0, 0], ["Te", "3b", 0, 0, 0.5], ["Te", "9d", 0.5, 0, 0.5], ["S", "9e", 0.5, 0, 0]], "relaxed_in": "r²SCAN+rVV10", "starting_structure": "a calculated one from the Alexandria database"}, "ground_state": {"method": "r²SCAN+rVV10", "program": "dft", "energy_above_hull_meV_per_atom": 23, "magnetic_order": "none"}, "notes_on_the_results": {"notes": ["The free electrons' plasma energy is 2.84 eV (3.3 across c and 1.7 along c). The plasmon is given for light polarised across c, where the crystal conducts best. That polarisation's ε₁ first rises through zero at 0.34 eV, but with an ε₂ of 53 that is too damped to count as a plasmon. The lowest zero that is sharp, or has little loss, is the plasmon at 16.64 eV.", "Up to 8 eV, the mean ε₂ of the transitions between bands has local peaks of 61 at 0.6 eV, 13 at 2.0 eV and 8.2 at 5.0 eV. For light polarised across c, the ε₂ of the transitions between bands is already over 1 at 0.3 eV, the lowest energy that is looked at, so no onset is given. A clear window, in which it stays under 1 just above the plasmon, is looked for only where the plasmon lies under 5 eV.", "At 633 nm, by axis, ε is −0.41 + 5.8i across c and 12 + 30i along c. Depending on the polarisation, it reflects 35% across c and 56% along c, a contrast of 21 points.", "Between 0.5 and 5 eV, a small sphere of it in water absorbs with its most prominent peak at 1.70 eV, where its cross-section for each volume is 29 μm² per μm³ and ε is −3.2 + 4.3i for the polarisation that absorbs most. By 5 eV that cross-section has risen further, to 38. The sphere's plasmon needs ε₁ near −3.5 and a small ε₂.", "From 0.87 eV to 1.64 eV the crystal is hyperbolic: ε₁ is negative for one polarisation and positive for another, and in both larger in size than ε₂. The loss matters least at 1.24 eV, where ε is −17 + 8.6i across c and 18 + 4.7i along c. Its lower end is set by the negative ε₁, and just beyond it ε is −45 + 45i across c. Its upper end is set by the negative ε₁, and just beyond it ε is −4.3 + 4.4i across c."]}, "run_times": {"this_property": ["r²SCAN+rVV10 single point with independent-particle optics (16 atoms, 196 k-points, 239 bands, k·p interpolation between the k-points): 64 s on 16 vCPUs (AMD EPYC)."]}}